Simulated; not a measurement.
{"formula": "K5AgBi2", "space_group": "R-3m", "property": "effective masses", "method": {"name": "r²SCAN+rVV10 without spin–orbit coupling or phonons, as the bare bands' conductivity masses, averaged over each edge's carriers at 300 K", "program": "The DFT code and BoltzTraP2 26.3.1", "known_error": "In our tests on two lead chalcogenides, of whose gaps spin–orbit coupling takes much, masses without it were about four times the measured ones or more."}, "notes": ["A carrier's mass is the harmonic mean over directions.", "The distance to the next band is the least at one k-point, among the states within 0.1 eV of the edge.", "Spin–orbit coupling splits a degenerate valence top, and can make the holes' density-of-states mass lighter.", "Coordinates of k are in the reciprocal axes of the conventional cell.", "The remaining notes are on the crystal's structure and ground state.", "The ground state's two gaps alone don't show whether spin–orbit coupling has inverted the bands.", "With spin–orbit coupling a gap in r²SCAN+rVV10 is usually too narrow, unless the bands are inverted, so it needn't be nearer the real one than the gap without."], "caution": "Some of these results are doubtful; see the notes after them.", "structure": {"cell": {"a": 6.005, "c": 29.308}, "sites": [["K", "3a", 0, 0, 0], ["K", "6c", 0, 0, 0.1314], ["K", "6c", 0, 0, 0.2826], ["Ag", "3b", 0, 0, 0.5], ["Bi", "6c", 0, 0, 0.4067]], "relaxed_in": "r²SCAN+rVV10", "starting_structure": "a calculated one from the Alexandria database"}, "values": {"electron_mass_mₑ": 0.16, "electron_masses_by_direction_mₑ": {"in the ab plane": 0.18, "along c": 0.14}, "electron_density_of_states_mass_mₑ": 0.16, "effective_density_of_conduction_states_at_300_K_per_cm3": 1.6e+18, "conduction_bottom_at": "Γ", "distance_to_the_next_conduction_band_eV": 1.86, "hole_mass_mₑ": 2.3, "hole_masses_by_direction_mₑ": {"in the ab plane": 3.0, "along c": 1.6}, "hole_density_of_states_mass_mₑ": 5.9, "effective_density_of_valence_states_at_300_K_per_cm3": 3.6e+20, "valence_top_at": "zone-boundary point k = (0, 0, 1.5)", "distance_to_the_next_valence_band_eV": 0.0}, "ground_state": {"method": "r²SCAN+rVV10", "program": "dft", "energy_above_hull_meV_per_atom": 1, "magnetic_order": "none"}, "notes_on_the_results": {"notes": ["Spin–orbit coupling, which is left out, takes much of HSE06's gap, so the real masses may be far from these, and even several times lighter.", "Two bands meet at the valence top, to within 5 meV.", "Spin–orbit coupling may invert these bands, which would make these masses false.", "The remaining notes are on the crystal's structure and ground state.", "At its size, the gap in r²SCAN+rVV10 is typically 20 to 40% too narrow, by our tests, and can be under half the real one."]}, "run_times": {"this_property": ["r²SCAN+rVV10 single point with band energies (8 atoms, 108 k-points, bands at 28 k-points): 13 s on 4 vCPUs (AMD EPYC).", "r²SCAN+rVV10 single point with band energies, 5 runs (8 atoms, 108 k-points): from 7 s (bands at 55 k-points) to 24 s (bands at 180 k-points) on 16 vCPUs, summing to 71 s.", "BoltzTraP2, band interpolation and Boltzmann transport (8 atoms, 5 bands, 479 irreducible k-points): 13 s on 4 vCPUs (Intel Xeon).", "Together these used 21 vCPU-minutes."]}}